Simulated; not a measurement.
{"formula": "Cs2LaPuSe4", "space_group": "P2/m", "property": "magnetic ordering temperature, exchange couplings and magnons", "method": {"name": "r²SCAN+rVV10 fit to collinear orders' energies, with a classical Monte Carlo", "program": "The DFT code and UppASD 6.0.2", "known_error": "Our tests had too few crystals with such spins to give its error."}, "notes": ["These values belong to the calculated collinear order, which may well not be the real one, and another order would have others.", "The couplings are from the energies of collinear orders, with the relaxed crystal held. 16 runs were made, in cells of up to 32 atoms. The k-meshes have 18 to 48 points.", "The Curie–Weiss temperature is much rougher than an ordering temperature, and can have the wrong sign where couplings compete.", "With the same couplings, quantum spins S would have mean-field and Curie–Weiss temperatures (S + 1)/S times as large as these classical ones.", "The remaining notes are on the crystal's structure and ground state.", "A partly filled 5f shell has several states in r²SCAN, and a calculation can end in one that is up to 0.1 eV per atom above the lowest, with another gap and another ranking of the magnetic orders.", "r²SCAN puts the filled 5f levels of plutonium too high and the empty ones too low, so the real gap may be much wider than r²SCAN's.", "With spin–orbit coupling a gap in r²SCAN+rVV10 is usually too narrow, so it needn't be nearer the real one than the gap without.", "r²SCAN+rVV10 can choose the wrong magnetic order, or give one to a crystal that really has none."], "caution": "Some of these results are doubtful; see the notes after them.", "structure": {"cell": {"a": 7.591, "b": 4.413, "c": 8.681, "beta": 107.05}, "sites": [["Cs", "1a", 0, 0, 0], ["Cs", "1e", 0.5, 0.5, 0], ["La", "1f", 0, 0.5, 0.5], ["Pu", "1g", 0.5, 0, 0.5], ["Se", "2m", 0.2366, 0, 0.6923], ["Se", "2n", 0.2772, 0.5, 0.3112]], "relaxed_in": "r²SCAN+rVV10", "starting_structure": "a calculated one from the Alexandria database"}, "values": {"curie_temperature_K": null}, "ground_state": {"method": "r²SCAN+rVV10", "program": "dft", "energy_above_hull_meV_per_atom": 4, "magnetic_order": "ferromagnetic", "kind_of_order_is_decided_in_this_method": false}, "notes_on_the_results": {"notes": ["Because of the f moments of Pu, none of the figures below is given as a value.", "They are fitted to E = −Σ J e·e over pairs of unit vectors, so a positive J favours parallel spins. There are 5 couplings, out to 8.8 Å, which take in those of longer bonds. Of the couplings, 2 are too small to tell from none, and taken as none. The fit misses the energies by 0.06 meV per spin, where those energies span 4.3 meV per spin. So large a misfit could hide weak couplings that matter, so the results are rough. The spins are Pu 5.0 μB, by the orders' net moments. Spin–orbit coupling is left out, and the functional describes the f moments of Pu badly, so what follows may be far from the truth.", "The chief couplings in meV, each with the first atom's number of such neighbours: Pu–Pu +2.00 (2 at 4.41 Å), +0.05 (4 at 8.78 Å), −1.07 (2 at 8.83 Å).", "All of one atom's couplings add up to: Pu +2.07 meV.", "Cooled in UppASD, the model ends in a spiral or canted state, 0.55 meV per spin below this order. That gain is 34.7% of the cooled state's energy. In that state the Pu–Pu pairs at 4.41 Å that are parallel in this order have a mean cosine of +0.50, and the Pu–Pu pairs at 8.83 Å that are parallel in this order have a mean cosine of −0.50.", "In a classical Monte Carlo (UppASD) the cooled state orders at 2.0 K, against 12 K in mean field. That state isn't the collinear order that was calculated. In one direction its order has next to no stiffness, since its layers or chains are hardly coupled or since couplings cancel, and a lone layer or chain of such spins never quite orders. So the Monte Carlo's figure is only an estimate: the temperature at which the order spreads across the finite sample that was simulated, or across one of its layers. Whether and where the real crystal orders would depend on its anisotropy and on quantum fluctuations, which are left out. The Curie–Weiss temperature is +8.0 K for these classical spins.", "The remaining notes are on the crystal's structure and ground state.", "The ground state's moments on plutonium are the spins alone, without the orbital moments that spin–orbit coupling brings. The real moments on plutonium, and their order, may be quite different, or they may vanish.", "The magnetic order is undecided, since the lowest states are too close to rank with confidence.", "The gap depends on the order: in r²SCAN+rVV10 and on the same k-points, another state, with opposed spins and no net moment, has a gap that is 0.06 eV wider."]}, "run_times": {"this_property": ["r²SCAN+rVV10 single point, 16 runs (spin-polarised): from 46 s (16 atoms, 48 k-points) to 3.8 min (32 atoms, 18 k-points) on 16 vCPUs, summing to 30 min.", "UppASD, classical Heisenberg Monte Carlo temperature scan with the model's ground state (1 spin and 4 couplings per cell, supercells of some thousands of spins): 31 s on 16 vCPUs (AMD EPYC).", "Together these used 8.2 vCPU-hours."]}}